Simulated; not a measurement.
{"formula": "FeCo6Ni", "space_group": "Amm2", "property": "electric field gradients and quadrupole couplings", "method": {"name": "r²SCAN", "program": "our DFT code", "known_error": "In our tests on 74 crystals, none a known magnet or with a U, 83 quadrupole couplings lay typically 10% from the measured ones, but small ones can be far off, and in four salts with nearly degenerate d orbitals Fe's Mössbauer splittings were mostly 1.6 to 3 times too large."}, "notes": ["The gradients are for atoms at rest. Vzz is the tensor's principal value of largest size. A coupling is the size of eQVzz/h, for the isotope's tabulated quadrupole moment Q (Stone, IAEA, INDC(NDS)-0833, 2021). A site's number counts its element's sites in the structure's order.", "The gradient at Ni is less sure than the known error says. In our repeats of gradients over 0.3 × 10²¹ V/m² that passed our other checks, our DFT code's and VASP's sizes differed by over a quarter at 17 of 48 sites of Ni and 12 of 44 of Ir, against 4% of all others.", "The gradients are those of the magnetic state, whose order, uneven filling of the orbitals or slight distortion can give a site a gradient or an asymmetry that the structure's symmetry forbids. Where it makes a site's atoms differ, the largest is given. An NQR line leaves out the hyperfine field of that order, which would split it.", "The remaining notes are on the crystal's structure and ground state.", "r²SCAN puts the magnetic metals Cr, Fe and Co too low in energy beside many of their compounds, so one that has been made can seem unstable, most of all where that element is among its competing phases.", "r²SCAN can give a metal moments that are too large, or that the real one lacks, and can choose the wrong order."], "caution": "Some of these results are doubtful; see the notes after them.", "values": {"sites": {"Fe": {"Vzz_1e21_V_per_m2": 0.59, "asymmetry": 0.96}, "Co1": {"Vzz_1e21_V_per_m2": 1.69, "asymmetry": 0.04, "Vzz_axis": "along a", "isotope": "59Co", "quadrupole_coupling_size_MHz": 17.1, "highest_NQR_line_MHz": 3.67}, "Co2": {"Vzz_1e21_V_per_m2": -1.39, "asymmetry": 0.92, "Vzz_axis": "along a", "isotope": "59Co", "quadrupole_coupling_size_MHz": 14.1, "highest_NQR_line_MHz": 2.74}, "Co3": {"Vzz_1e21_V_per_m2": -2.59, "asymmetry": 0.72, "Vzz_axis": "towards a neighbouring Fe", "isotope": "59Co", "quadrupole_coupling_size_MHz": 26.3, "highest_NQR_line_MHz": 5.32}, "Co4": {"Vzz_1e21_V_per_m2": -2.22, "asymmetry": 0.6, "Vzz_axis": "along a", "isotope": "59Co", "quadrupole_coupling_size_MHz": 22.6, "highest_NQR_line_MHz": 4.66}, "Ni": {"Vzz_1e21_V_per_m2": 1.02, "asymmetry": 0.44, "isotope": "61Ni", "quadrupole_coupling_size_MHz": 4.0, "highest_NQR_line_MHz": 2.06}}}, "structure": {"cell": {"a": 4.067, "b": 4.902, "c": 8.666}, "sites": [["Fe", "2a", 0, 0, 0], ["Co", "2a", 0, 0, 0.5044], ["Co", "2b", 0.5, 0, 0.3461], ["Co", "4d", 0, 0.2471, 0.2533], ["Co", "4e", 0.5, 0.2516, 0.5967], ["Ni", "2b", 0.5, 0, 0.8407]], "relaxed_in": "r²SCAN", "starting_structure": "a calculated one from the Alexandria database"}, "ground_state": {"method": "r²SCAN", "program": "our DFT code", "energy_above_hull_meV_per_atom": 82, "magnetic_order": "ferromagnetic"}, "notes_on_the_results": {"notes": ["By Löwdin's projections, Co1's d orbitals hold 7.78 electrons, and dxy + dx²−y² − (dxz + dyz)/2 − dz² is +0.07, with z along the axis of Vzz; Co3's d orbitals hold 7.78 electrons, and dxy + dx²−y² − (dxz + dyz)/2 − dz² is −0.09, with z along the axis of Vzz; Co4's d orbitals hold 7.77 electrons, and dxy + dx²−y² − (dxz + dyz)/2 − dz² is −0.06, with z along the axis of Vzz. These counts move charge from anions to cations, so they compare only between sites with like neighbours, and to about 0.03 electron. A positive imbalance makes Vzz more positive, but uneven p orbitals, which aren't counted, often outweigh it.", "At Fe and Ni, a coarser mesh of k-points may change the gradient by up to a quarter, or by 0.04 × 10²¹ V/m² where it is small.", "Where the asymmetry is near 1, Vzz's sign and axis say little."]}, "run_times": {"this_property": ["Our DFT code, r²SCAN single point with electric field gradients, 2 runs (8 atoms, spin-polarised): 2.1 min (2,200 k-points) and 4.9 min (4,752 k-points) on 16 vCPUs (AMD EPYC).", "Our DFT code, r²SCAN single point (8 atoms, 960 k-points, spin-polarised): 77 s on 16 vCPUs (AMD EPYC).", "Together these used 2.2 vCPU-hours."]}}